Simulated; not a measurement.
{"formula": "CaMgSi2O6", "space_group": "C2/c", "property": "phonon spectrum", "method": {"name": "harmonic phonons by finite displacements in r²SCAN", "program": "The DFT code for the forces and phonopy 4.13 for the interpolation, with our own scripts for the force constants and sums", "known_error": "In our tests of r²SCAN on insulators without moments, the highest optical frequency at Γ, without any longitudinal shift, was typically 1.3% from the measured one (91 crystals) and the entropy at 298 K 1.2% (62), with nine in ten within about 6 and 4%, but one soft polar mode was 30% too low."}, "notes": ["The force constants are from frozen waves at 6 distinct wavevectors, on a superlattice that is at least 10 Å across.", "The LO–TO splitting is from Born charges and ε∞ found by perturbation theory with r²SCAN.", "The optical frequencies at Γ are without the shift of the longitudinal modes.", "The sums over the modes are given whether or not the crystal survives to each temperature, and leave out anharmonicity and thermal expansion.", "An instability between the calculated wavevectors could be missed, as could a weak one to a uniform strain.", "The Debye temperature is that of a Debye spectrum with the same mean frequency, and can lie far from the usual one, which rests on the sound waves.", "The dispersion's lines are in the reciprocal axes of the conventional cell, and run from Γ up to the wave that doubles the primitive cell. A point with * is interpolated, which is least sure for the lowest branches, and can make a real mode imaginary. At ζ = 0 the longitudinal modes have their shift for that direction.", "Wavevectors q are in the reciprocal axes of the conventional cell.", "The remaining notes are on the crystal's structure and ground state.", "The gap in r²SCAN is typically 20 to 30% too narrow, by our tests."], "caution": "The crystal's structure or ground state is in some doubt; see the notes after the results.", "values": {"has_imaginary_modes": false, "highest_frequency_cm-1": 1154, "optical_frequencies_at_gamma_cm-1": [114, 136, 139, 164, 170, 182, 194, 217, 230, 234, 235, 254, 269, 289, 304, 304, 307, 313, 323, 326, 327, 344, 357, 363, 367, 369, 378, 392, 394, 411, 428, 448, 466, 473, 499, 506, 512, 513, 514, 530, 555, 628, 662, 675, 710, 861, 863, 911, 911, 961, 962, 973, 1011, 1045, 1050, 1054, 1069], "highest_longitudinal_frequency_at_gamma_cm-1": 1136, "frequencies_at_zone_boundary_cm-1": {"q = (1/2, 1/2, 0)": [87, 102, 112, 119, 147, 157, 162, 167, 184, 195, 209, 218, 230, 256, 258, 267, 276, 290, 299, 303, 313, 328, 335, 341, 350, 357, 359, 366, 372, 382, 394, 406, 419, 424, 451, 463, 479, 483, 508, 514, 520, 525, 543, 568, 634, 666, 689, 702, 861, 863, 918, 920, 966, 976, 985, 1013, 1038, 1046, 1063, 1135], "q = (1/2, 1/2, 1/2)": [102, 123, 141, 152, 170, 180, 184, 194, 198, 207, 225, 237, 245, 251, 264, 282, 291, 295, 298, 308, 312, 319, 325, 325, 334, 353, 363, 363, 372, 377, 382, 397, 424, 427, 446, 447, 457, 473, 483, 491, 554, 558, 561, 571, 647, 649, 672, 677, 908, 919, 929, 936, 961, 970, 983, 984, 1039, 1045, 1072, 1082], "q = (0, 0, 1/2)": [104, 104, 136, 136, 153, 153, 174, 174, 218, 218, 231, 231, 260, 260, 263, 263, 287, 287, 310, 310, 319, 319, 323, 323, 337, 337, 355, 355, 384, 384, 396, 396, 428, 428, 440, 440, 455, 455, 499, 499, 546, 546, 588, 588, 650, 650, 670, 670, 911, 911, 945, 945, 953, 953, 987, 987, 1050, 1050, 1067, 1067], "q = (1, 0, 0)": [105, 121, 131, 138, 147, 150, 151, 190, 202, 208, 215, 220, 235, 244, 260, 268, 276, 281, 298, 304, 314, 322, 326, 329, 352, 358, 365, 370, 381, 387, 391, 400, 422, 423, 450, 458, 466, 488, 503, 516, 516, 517, 518, 581, 659, 667, 691, 695, 861, 863, 923, 929, 960, 960, 994, 1015, 1029, 1032, 1054, 1154], "q = (1, 0, 1/2)": [140, 140, 155, 155, 185, 185, 192, 192, 207, 207, 234, 234, 243, 243, 255, 255, 290, 290, 300, 300, 319, 319, 325, 325, 344, 344, 360, 360, 376, 376, 397, 397, 430, 430, 441, 441, 470, 470, 487, 487, 550, 550, 569, 569, 629, 629, 686, 686, 916, 916, 928, 928, 960, 960, 990, 990, 1033, 1033, 1085, 1085]}, "dispersion_cm-1": {"(ζ, 0, 0)": {"ζ = 0": [0, 0, 0, 114, 139, 158, 164, 171, 182, 194, 217, 230, 234, 235, 254, 270, 289, 304, 307, 313, 313, 327, 327, 344, 348, 357, 363, 367, 369, 392, 394, 411, 425, 432, 459, 466, 473, 499, 506, 513, 514, 525, 530, 555, 641, 662, 675, 710, 861, 863, 911, 911, 961, 973, 999, 1011, 1045, 1050, 1069, 1135], "ζ = 1/2*": [78, 83, 123, 131, 137, 151, 154, 173, 182, 205, 216, 218, 230, 245, 256, 271, 281, 293, 296, 307, 311, 322, 331, 347, 353, 358, 370, 373, 374, 387, 390, 413, 421, 434, 437, 458, 480, 493, 505, 507, 516, 521, 525, 568, 648, 668, 681, 705, 861, 863, 916, 919, 961, 982, 984, 1011, 1036, 1039, 1065, 1146], "ζ = 1": [105, 121, 131, 138, 147, 150, 151, 190, 202, 208, 215, 220, 235, 244, 260, 268, 276, 281, 298, 304, 314, 322, 326, 329, 352, 358, 365, 370, 381, 387, 391, 400, 422, 423, 450, 458, 466, 488, 503, 516, 516, 517, 518, 581, 659, 667, 691, 695, 861, 863, 923, 929, 960, 960, 994, 1015, 1029, 1032, 1054, 1154]}, "(0, ζ, 0)": {"ζ = 0": [0, 0, 0, 114, 136, 139, 164, 170, 182, 194, 225, 230, 235, 254, 258, 269, 289, 304, 304, 308, 313, 323, 327, 327, 352, 357, 363, 369, 369, 378, 392, 394, 418, 429, 448, 466, 493, 506, 512, 513, 514, 530, 555, 572, 628, 662, 681, 710, 861, 863, 911, 927, 962, 973, 997, 1011, 1045, 1050, 1054, 1127], "ζ = 1/2*": [77, 92, 128, 130, 135, 149, 153, 175, 177, 188, 214, 223, 240, 257, 259, 264, 278, 287, 305, 311, 315, 327, 328, 343, 349, 355, 357, 362, 369, 380, 391, 402, 422, 423, 453, 472, 474, 481, 515, 516, 516, 524, 534, 577, 641, 666, 689, 702, 861, 862, 917, 929, 956, 973, 993, 1016, 1041, 1043, 1050, 1138], "ζ = 1": [105, 121, 131, 138, 147, 150, 151, 190, 202, 208, 215, 220, 235, 244, 260, 268, 276, 281, 298, 304, 314, 322, 326, 329, 352, 358, 365, 370, 381, 387, 391, 400, 422, 423, 450, 458, 466, 488, 503, 516, 516, 517, 518, 581, 659, 667, 691, 695, 861, 863, 923, 929, 960, 960, 994, 1015, 1029, 1032, 1054, 1154]}, "(0, 0, ζ)": {"ζ = 0": [0, 0, 0, 114, 138, 139, 164, 171, 182, 194, 217, 230, 234, 235, 254, 269, 300, 304, 304, 307, 313, 326, 327, 327, 344, 357, 363, 367, 369, 385, 392, 394, 411, 429, 466, 473, 499, 506, 510, 513, 514, 530, 555, 586, 628, 662, 675, 710, 863, 911, 911, 952, 961, 973, 973, 1011, 1045, 1050, 1069, 1084], "ζ = 1/4*": [70, 73, 117, 130, 135, 165, 183, 191, 196, 209, 213, 224, 231, 242, 245, 271, 279, 289, 299, 310, 318, 319, 324, 335, 347, 357, 362, 366, 371, 379, 394, 408, 416, 433, 433, 466, 472, 484, 509, 516, 530, 546, 546, 595, 628, 659, 674, 699, 881, 915, 927, 949, 964, 966, 967, 1005, 1045, 1052, 1065, 1079], "ζ = 1/2": [104, 104, 136, 136, 153, 153, 174, 174, 218, 218, 231, 231, 260, 260, 263, 263, 287, 287, 310, 310, 319, 319, 323, 323, 337, 337, 355, 355, 384, 384, 396, 396, 428, 428, 440, 440, 455, 455, 499, 499, 546, 546, 588, 588, 650, 650, 670, 670, 911, 911, 945, 945, 953, 953, 987, 987, 1050, 1050, 1067, 1067]}}, "density_of_states": {"bin_width_cm-1": 100, "percent_of_modes": [1, 13, 17, 20, 12, 9, 6, 1, 2, 10, 7, 1]}, "mean_frequency_cm-1": 480, "mean_frequency_by_element_cm-1": {"Ca": 217, "Mg": 337, "Si": 588, "O": 512}, "debye_temperature_of_the_mean_frequency_K": 922, "widest_gap_cm-1": 151, "branch_groups": [{"branches": 44, "range_cm-1": [0, 598], "kinetic_energy_percent": {"O": 58, "Si": 15, "Ca": 14, "Mg": 13}}, {"branches": 4, "range_cm-1": [618, 710], "kinetic_energy_percent": {"Si": 51, "O": 47}}, {"branches": 8, "range_cm-1": [861, 1019], "kinetic_energy_percent": {"O": 77, "Si": 23}}, {"branches": 4, "range_cm-1": [1029, 1154], "kinetic_energy_percent": {"O": 56, "Si": 44}}], "zero_point_energy_meV_per_atom": 89.4, "vibrational_free_energy_meV_per_atom": {"50 K": 89, "100 K": 89, "200 K": 83, "298 K": 71, "600 K": 4, "1000 K": -137}, "vibrational_entropy_J_per_K_mol_atoms": {"50 K": 0.4, "100 K": 2.5, "200 K": 8.5, "298 K": 14.2, "600 K": 27.8, "1000 K": 39.5}, "isochoric_heat_capacity_J_per_K_mol_atoms": {"50 K": 1.3, "100 K": 5.3, "200 K": 12.3, "298 K": 16.5, "600 K": 21.8, "1000 K": 23.7}, "isochoric_specific_heat_at_298_K_J_per_g_K": 0.76, "mean_on_site_force_constant_N_per_m": {"Ca": 135, "Mg": 179, "Si": 738, "O": 325}, "rms_displacement_along_one_axis_at_298_K_Å": {"Ca": 0.083, "Mg": 0.07, "Si": 0.06, "O": 0.077}, "rms_displacement_along_one_axis_at_0_K_Å": {"Ca": 0.048, "Mg": 0.049, "Si": 0.04, "O": 0.054}, "rms_displacement_by_axis_at_298_K_Å": {"Ca": {"a": 0.1, "b": 0.073, "c": 0.081}, "Mg": {"a": 0.073, "b": 0.072, "c": 0.067}, "Si": {"a": 0.059, "b": 0.064, "c": 0.059}, "O": {"a": 0.077, "b": 0.08, "c": 0.076}}}, "measured": ["The measured heat capacity is 16.68 J/(K·mol of atoms), at 298 K (assessed by Robie and Hemingway, U.S. Geological Survey Bulletin 2131, 1995).", "The measured standard entropy is 14.27 J/(K·mol of atoms), at 298 K (assessed by Robie and Hemingway, U.S. Geological Survey Bulletin 2131, 1995).", "A measured heat capacity is at constant pressure, and so tends to lie above one at constant volume. It also includes any share of the spins and of the conduction electrons.", "A measured entropy includes any share of the spins and of the conduction electrons, and what expansion adds, which a value at a fixed volume leaves out.", "Measured: Debye temperature 662 K (298 K, from elastic constants).", "Measured: Debye temperature 668 K (single crystal, from elastic constants, mean sound speed from measured single-crystal elastic constants).", "Measured: heat capacity 167 J/(mol K) (clinodiopside, 298 K, from fit to calorimetric data).", "Measured: heat capacity 166.36 J/(mol K), or 16.636 J/(K·mol of atoms) (diopside, 298 K).", "Measured: heat capacity 166.8 J/(mol K) (diopside, 298 K).", "Measured: highest zone-centre phonon 1074 cm⁻¹ (powder, FTIR absorption peak).", "Measured: standard entropy 143.1 J/(mol K), or 14.31 J/(K·mol of atoms) (diopside, 298.15 K, calorimetry).", "Measured: standard entropy 34.2 cal/(mol K), or 14.3 J/(K·mol of atoms) (diopside, 298 K).", "Measured: standard entropy 143.1 J/(mol K) (diopside, 298.15 K, calorimetry)."], "structure": {"cell": {"a": 9.759, "b": 8.907, "c": 5.26, "beta": 105.98}, "sites": [["Ca", "4e", 0, 0.1993, 0.25], ["Mg", "4e", 0, 0.5913, 0.25], ["Si", "8f", 0.2136, 0.0935, 0.7691], ["O", "8f", 0.1157, 0.4123, 0.1425], ["O", "8f", 0.1382, 0.2505, 0.6798], ["O", "8f", 0.1494, 0.0174, 0.0028]], "relaxed_in": "r²SCAN", "starting_structure": "a measured one from the Crystallography Open Database"}, "ground_state": {"method": "r²SCAN", "program": "dft", "energy_above_hull_meV_per_atom": 0, "magnetic_order": "none"}, "notes_on_the_results": {"notes": ["The zone's boundary is listed only where a wave doubles the cell. The softest mode there has 40% of its kinetic energy on Ca, 30% on O and 21% on Si. Ca moves furthest.", "The remaining notes are on the crystal's structure and ground state.", "Learned potentials relaxed some other structures of this formula and put them higher, and DFT didn't calculate them, so one may still be lower."]}, "run_times": {"this_property": ["r²SCAN single point, 33 runs (20 atoms, 64 k-points): 23 to 33 s each on 4 vCPUs (AMD EPYC), summing to 14 min.", "r²SCAN single point, 106 runs (40 atoms, 32 k-points): 11 to 20 s each on 16 vCPUs (AMD EPYC), summing to 27 min.", "r²SCAN DFPT permittivity and Born charges with their ground state (20 atoms, 45 k-points, further k-points of its own for the field's response): 10 s on 16 vCPUs (AMD EPYC).", "phonopy, phonon spectrum and thermal properties from given force constants (20 atoms): 6 s on 4 vCPUs (AMD EPYC).", "phonopy, phonon density of states from given force constants (20 atoms): 3 s on 4 vCPUs (AMD EPYC).", "phonopy, phonon dispersion from given force constants (20 atoms): 1 s on 4 vCPUs (AMD EPYC).", "Together these used 8.1 vCPU-hours."]}}